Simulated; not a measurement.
{"formula": "Na2BiInSe4", "space_group": "P2/m", "property": "refractive index and optical absorption", "method": {"name": "r²SCAN+rVV10 by independent particles, moved to HSE06's gap, without excitons, local fields, phonons or spin–orbit coupling", "program": "dft", "known_error": "In our tests on 54 crystals with direct gaps over 1.2 eV, it missed the refractive index measured below the gap by 3% on average, while Abbe numbers were about a quarter too high, and absorption near the edge was often only half the measured."}, "notes": ["If p, d or f levels of Bi form a band edge, spin–orbit coupling mixes them, which can brighten a weak or forbidden transition, though not one that parity forbids.", "The onsets share the error of HSE06's gap. In our tests on 150 semiconductors to which it gave 1 to 4 eV, HSE06 missed the measured gap by 0.3 eV on average, and was up to about 1 eV too narrow in ionic ones."], "caution": "Some of these results are doubtful; see the notes after them.", "structure": {"cell": {"a": 7.085, "b": 4.074, "c": 7.342, "beta": 108.65}, "sites": [["Na", "1a", 0, 0, 0], ["Na", "1e", 0.5, 0.5, 0], ["Bi", "1f", 0, 0.5, 0.5], ["In", "1g", 0.5, 0, 0.5], ["Se", "2m", 0.2595, 0, 0.737], ["Se", "2n", 0.2709, 0.5, 0.2724]], "relaxed_in": "r²SCAN+rVV10", "starting_structure": "a calculated one from the Alexandria database"}, "values": {"refractive_index_at_long_wavelengths": 2.89, "electronic_permittivity": 8.37, "refractive_index_at_589_nm": 3.36, "refractive_index_at_589_nm_by_polarisation": {"nearly perpendicular to the ab plane": 3.07, "along b": 3.46, "at 4° from a": 3.55}, "birefringence_at_long_wavelengths": 0.249, "birefringence_at_589_nm": 0.477, "abbe_number": null, "onset_of_direct_absorption_at_1_per_μm_eV": 2.24, "onset_above_band_gap_eV": 0.96, "onset_of_direct_absorption_at_10_per_μm_eV": 2.66, "direct_absorption_at_589_nm_per_μm": 0.14, "efficiency_of_an_ideal_solar_cell_0.5_μm_thick_by_direct_absorption_percent": 9.2}, "ground_state": {"method": "r²SCAN+rVV10", "program": "dft", "energy_above_hull_meV_per_atom": 14, "magnetic_order": "none"}, "notes_on_the_results": {"notes": ["Every transition is moved up by 0.33 eV, which makes the least direct gap 1.99 eV, as in HSE06. The band gap in HSE06 is 1.28 eV, and without phonons nothing is absorbed between the two.", "The transition across r²SCAN+rVV10's least direct gap, at Γ, is forbidden or nearly so: its Kane energy 2|p|²/m is under 0.01 eV. The first transition at that point whose mean Kane energy is 1 eV or more lies 0.29 eV higher.", "The polarisations' onsets lie close together: their spread, from where one reaches 1 per μm to where all do, is 0.04 eV.", "Up to 9 eV, the mean ε₂, smoothed by 0.1 eV, has peaks of 5.0 at 2.8 eV and 19 at 4.1 eV.", "Light of 589 nm lies above the direct gap, so the index there is the real part of a complex one, which we haven't tested and which can change fast with the wavelength. The mean index rises by 0.4371 from 656 to 486 nm, for an Abbe number of 5.4, which doesn't count, since the crystal absorbs at or near those wavelengths.", "Sunlight (AM1.5G) offers 36.2 mA/cm² above the band gap of 1.28 eV, of which a film 500 nm thick on a mirror, with no reflection at its front, absorbs 10.5 by direct transitions. With only the radiative loss of a perfect absorber with that gap, a film's efficiency would be 9.2%. With so indirect a gap a real film also absorbs with a phonon's help, as silicon does, and could be far more efficient.", "Spin–orbit coupling, which is left out, narrows the least direct gap by 0.12 eV, and may move the onsets by as much.", "The remaining notes are on the crystal's structure and ground state.", "Spin–orbit coupling narrows the gap in r²SCAN+rVV10 little, if at all. In our tests on such compounds of Pb, Bi or Po, that gap was typically 20 to 30% narrower than HSE06's, which may itself be too wide."]}, "run_times": {"this_property": ["HSE06 single point with band energies (8 atoms, 80 k-points, bands at 7 k-points): 34 s on 16 vCPUs (Intel Xeon).", "r²SCAN+rVV10 single point with independent-particle optics (8 atoms, 80 k-points, 93 bands, k·p interpolation between the k-points): 2.0 min on 4 vCPUs (Intel Xeon).", "r²SCAN+rVV10 single point with independent-particle optics (8 atoms, 80 k-points, 1 k-point for the optics, 15 empty bands): 59 s on 4 vCPUs (Intel Xeon).", "Together these used 21 vCPU-minutes."]}}